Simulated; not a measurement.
{"formula": "Ag3CuS2", "space_group": "I4_1/a", "property": "lattice thermal conductivity", "of": {"temperature_K": 300}, "method": {"name": "the phonons' Boltzmann equation with three-phonon, four-phonon and isotope scattering, and wave-like tunnelling between branches, on forces from r²SCAN", "program": "The DFT code, phono3py 4.13 and FourPhonon 1.3, with our own scripts for the force constants", "known_error": "In our tests near 300 K, some in PBEsol, crystals that were too anharmonic for this method or had imaginary modes came out at 0.3 to 4 times the measured value."}, "notes": ["Ag and Cu are ordered here on sites with like surroundings, over which a real sample may mix them at random. The conductivity is the ordered model's. Scattering by disorder is left out, so the disordered alloy's may be several times lower, above all where it mixes unlike masses.", "An element's sites are numbered in the order in which the structure lists them.", "Wavevectors q are in the reciprocal axes of the conventional cell.", "The remaining notes are on the crystal's structure and ground state.", "r²SCAN puts Cu's and Ag's filled d levels too high, so such a compound's gap is typically 0.6 to 1.1 eV too narrow, and can close."], "caution": "Some of these results are doubtful; see the notes after them.", "structure": {"origin_choice": 2, "cell": {"a": 9.183, "c": 10.935}, "sites": [["Ag", "8c", 0, 0, 0], ["Ag", "16f", 0.1421, 0.0044, 0.5757], ["Cu", "8e", 0, 0.25, 0.4723], ["S", "16f", 0.0145, 0.4847, 0.7776]], "relaxed_in": "r²SCAN", "starting_structure": "a calculated one from the Materials Project"}, "values": {"conductivity_W_per_m_K": null}, "ground_state": {"method": "r²SCAN", "program": "dft", "energy_above_hull_meV_per_atom": 13, "magnetic_order": "none"}, "notes_on_the_results": {"notes": ["The conductivity isn't settled, since at 300 K the calculated widths of its phonons are on average 35.6% of their frequencies, counting none as over 100%, and we trust this perturbation theory only up to 8%. Without four-phonon scattering, whose calculated rates are unsure once they are so high, the mean width would be 18.7%. The fitted force constants give no imaginary phonon.", "The solution itself came to 0.33 W/(m K), as a mean over directions. That and the figures below may be far off, and count as no values. In our tests, crystals that were too anharmonic mostly came out at 0.4 to 0.9 times their measured conductivities, but CuI at 4 times. The force constants were fitted to the forces in 58 randomly displaced supercells, with Born charges found by perturbation theory with r²SCAN.", "By direction, the solution came to 0.30 W/(m K) in the plane of a and b, and 0.39 along c.", "The heat capacity is 2.04 MJ/(m³ K). In displacements as large as classical thermal motion's, the cubic forces are 30% of the harmonic ones. The strongest bonds set that figure, which says little of a loosely held atom. Over all the modes, most of which carry little heat, the phonons' widths are on average 35.6% of their frequencies, and would be 18.7% without four-phonon scattering. Four-phonon collisions make 44% of the scattering of those that carry the heat.", "Half of the heat is carried by phonons below 46 cm⁻¹, and nine tenths below 217, in a spectrum that reaches 380 and whose widest gap runs from 314 to 373. Half is carried by free paths of over 0.18 nm, in modes that hold 6.9% of the heat capacity. Half is carried by phonons that are faster than 0.68 km/s, and half by those that live longer than 0.27 ps. These medians follow whichever modes still carry the heat, so more scattering can raise them.", "By frequency, in steps of 50 cm⁻¹ from zero, the shares of the heat are 53, 23, 11, 0, 7 and 3%, with 3% above 300. By branch, counted from the lowest at each wavevector, the first 6 carry 10, 11, 5, 4, 2 and 5%, and the other 66 together 63%.", "These are the 8 modes with the largest shares of the heat on this mesh of 250 wavevectors, each with its number of equivalent wavevectors, its frequency, speed and lifetime, and their joint share: branch 6 at q = (0, 0, 1/5), ×2, 22 cm⁻¹, 3.1 km/s, 1.2 ps, 4.2%; branch 2 at q = (1/5, 0, 0), ×4, 9 cm⁻¹, 1.2 km/s, 1.9 ps, 2.4%; branch 2 at q = (1/5, 1/5, 0), ×4, 11 cm⁻¹, 1.0 km/s, 1.9 ps, 1.4%; branch 1 at q = (0, 0, 1/5), ×2, 7 cm⁻¹, 1.1 km/s, 3.5 ps, 1.4%; branch 2 at q = (0, 0, 1/5), ×2, 7 cm⁻¹, 1.1 km/s, 3.5 ps, 1.4%; branch 2 at q = (1/5, 0, 1/5), ×8, 11 cm⁻¹, 1.0 km/s, 0.82 ps, 1.3%; branch 1 at q = (1/5, 0, 1/5), ×8, 10 cm⁻¹, 0.84 km/s, 1.1 ps, 1.1%; branch 9 at q = (1/5, 0, 1/5), ×8, 31 cm⁻¹, 1.3 km/s, 0.32 ps, 0.8%. The modes nearest Γ also stand for the longer waves that the mesh misses, so their shares, and those of the lowest frequencies, depend on the mesh. The four-phonon rates are sampled at random, so the lifetime and share of a mode that is scattered mostly that way can be far off.", "It would be 10% higher without four-phonon scattering, the same with one isotope of each element, and the same by relaxation times. Tunnelling between modes gives 90% of it, or 0.30 W/(m K), which is left out of the shares of the heat above. In grains of 100 nm, whose walls scatter every phonon, it is 0.33 W/(m K), or 100% as much. That includes 0.30 W/(m K) of tunnelling, which was calculated again with the walls' scattering added to the modes' widths. Of the heat in those grains, tunnelling aside, half is carried below 47 cm⁻¹ and nine tenths below 217, and the lowest three branches carry 26%. With tunnelling, the conductivity within such a grain is 0.30 W/(m K) along a, 0.30 along b and 0.39 along c. Tunnelling isn't calculated again for the mean values without four-phonon scattering and with one isotope of each element, but is held at 0.30 W/(m K).", "By the fitted force constants, the lowest optical mode at Γ is 6 cm⁻¹, moving the atoms mostly perpendicular to c, with 90% of its kinetic energy on Ag (50% on Ag2 and 41% on Ag1); and the lowest mode of the waves that double the cell, at q = (1/2, 1/2, 0), is 12 cm⁻¹, moving the atoms mostly perpendicular to c, with 68% of its kinetic energy on Ag (52% on Ag2 and 16% on Ag1), 17% on S and 15% on Cu. Under 40 cm⁻¹ the fit can be off by tens of cm⁻¹, and can hide a weak instability. A mode can be low because its atoms are heavy, so these shares needn't show which atom is held most loosely.", "At 300 K its phonons are strongly damped. Heat then also shifts their frequencies, which is left out, and can change the value by a third or more.", "In its harmonic spectrum, by frozen waves, a mode at Γ or on the zone's boundary is too soft, beside the calculation's noise, to be sure of its frequency or that it's real.", "The remaining notes are on the crystal's structure and ground state.", "The crystal's relaxation moved far from the starting structure."]}, "run_times": {"this_property": ["Drawing of randomly displaced supercells: 2 s on 4 vCPUs (AMD EPYC).", "r²SCAN single point, 62 runs: from 13 s (72 atoms, 4 k-points) to 95 s (120 atoms, 12 k-points) on 16 vCPUs (AMD EPYC), summing to 34 min.", "r²SCAN DFPT permittivity and Born charges with their ground state (24 atoms, 4×4×4 k-mesh, further k-points of its own for the field's response): 10 min on 4 vCPUs (Intel Xeon Platinum 8259CL).", "phono3py and FourPhonon, phonon Boltzmann transport with three-phonon scattering and randomly sampled four-phonon processes, after a fit of force constants to given forces (24 atoms, 250 three-phonon q-points): 4.7 min on 16 vCPUs (AMD EPYC).", "Together these used 11 vCPU-hours."]}}